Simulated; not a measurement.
{"formula": "MgTiTeO6", "space_group": "P-31c", "property": "Seebeck coefficient against doping and temperature", "of": {"carriers": "electrons"}, "method": {"name": "Boltzmann equation at a constant relaxation time, on HSE06's bands with spin–orbit coupling, as our own script fitted them to its levels and r²SCAN's", "program": "The DFT code and BoltzTraP2 26.3.1", "known_error": "In our only tests with gaps over 1 eV in r²SCAN, on three oxides and TiCoSb, whose gaps reach 2.2 eV, it fell short of all 14 measured coefficients, typically by a third. Our checks add no k-points between the lines that a note describes, so a value can occasionally be off by several times what they show, above all where many bands cross near an edge, as in a supercell."}, "notes": ["Each mass is that of one parabolic band with as many electrons and the same conductivity or Seebeck coefficient.", "The values without an axis are for grains of all orientations side by side.", "While one sign of carrier conducts, the coefficient depends on how the relaxation time changes with energy, and not on its length. The second set of values has scattering in proportion to the density of states, which in doped crystals missed measurements by more, nearly always falling short, and sometimes had the wrong sign.", "The highest power factor is sought among the dopings of 10¹⁷ to 10²¹ per cm³ that give the coefficient the carriers' own sign, and leave the Fermi level within 0.5 eV of the gap.", "Doping only moves the Fermi level in the static crystal's bands, which is crude at 10²¹ per cm³. Phonon drag and polarons are left out, and whether the crystal can be so doped or so heated isn't calculated.", "The remaining notes are on the crystal's structure and ground state.", "In a wide-gap oxide of Ti, V, Nb, Ta, Mo or W, the gap in r²SCAN is typically 0 to 15% below the measured edge of absorption, by our tests."], "caution": "The crystal's structure or ground state is in some doubt; see the notes after the results.", "structure": {"cell": {"a": 5.071, "c": 9.041}, "sites": [["Mg", "2b", 0, 0, 0], ["Ti", "2c", "1/3", "2/3", 0.25], ["Te", "2d", "2/3", "1/3", 0.25], ["O", "12i", 0.0061, 0.3578, 0.6343]], "relaxed_in": "r²SCAN", "starting_structure": "a calculated one from the Alexandria database"}, "values": {"net_doping_per_cm3": [1e+18, 1e+19, 1e+20, 1e+21], "seebeck_coefficient_microvolt_per_K": {"300 K": [-526, -330, -151, -51], "600 K": [-635, -438, -248, -107], "900 K": [-712, -514, -320, -149]}, "seebeck_coefficient_with_scattering_by_density_of_states_microvolt_per_K": {"300 K": [-471, -276, -101, -8], "600 K": [-564, -366, -176, -27], "900 K": [-635, -437, -242, -67]}, "seebeck_coefficient_by_axis_microvolt_per_K": {"a": {"300 K": [-527, -331, -153, -53], "600 K": [-638, -441, -251, -109], "900 K": [-715, -517, -322, -151]}, "c": {"300 K": [-515, -318, -136, null], "600 K": [-604, -406, null, null], "900 K": [null, null, null, null]}}, "conductivity_over_relaxation_time_1e18_per_ohm_m_s": {"300 K": [0.025, 0.25, 2.4, 17], "600 K": [0.02, 0.2, 1.9, 13], "900 K": [0.013, 0.13, 1.3, 9.4]}, "conductivity_over_relaxation_time_by_axis_1e18_per_ohm_m_s": {"a": {"300 K": [0.034, 0.34, 3.2, 24], "600 K": [0.028, 0.28, 2.6, 19], "900 K": [0.018, 0.18, 1.8, 13]}, "c": {"300 K": [0.0074, 0.074, 0.67, null], "600 K": [0.0051, 0.05, null, null], "900 K": [null, null, null, null]}}, "fermi_level_above_the_conduction_band_bottom_eV": {"300 K": [-0.09, -0.03, 0.05, 0.21], "600 K": [-0.25, -0.13, 0.0, 0.17], "900 K": [-0.46, -0.28, -0.1, 0.11]}, "conductivity_mass_in_electron_masses": {"300 K": [1.1, 1.1, 1.2, 1.6], "600 K": [1.4, 1.4, 1.5, 2.1], "900 K": [2.2, 2.2, 2.2, 3.0]}, "seebeck_mass_in_electron_masses": {"300 K": [1.3, 1.3, 1.3, 1.7], "600 K": [1.5, 1.5, 1.6, 1.9], "900 K": [1.8, 1.8, 1.8, 2.0]}, "highest_power_factor_over_relaxation_time_1e10_W_per_m_K2_s": {"300 K": 5.6, "600 K": 16, "900 K": 21}, "doping_at_that_power_factor_per_cm3": {"300 K": 2e+20, "600 K": 5e+20, "900 K": 7e+20}, "seebeck_coefficient_at_that_power_factor_microvolt_per_K": {"300 K": -125, "600 K": -138, "900 K": -172}, "gap_of_these_bands_eV": 4.24}, "ground_state": {"method": "r²SCAN", "program": "dft", "energy_above_hull_meV_per_atom": 54, "magnetic_order": "none"}, "notes_on_the_results": {"notes": ["The bands are r²SCAN's, corrected by a fit to HSE06's own levels at 38 k-points. Near the edges the fit misses a point that is left out of it by about 6 meV, on average.", "The bands have a gap of 4.24 eV, against a gap of 3.01 eV in r²SCAN with spin–orbit coupling.", "Within 0.3 eV of their bottom, the conduction bands have minima at Γ (one valley) and at A (one valley, 0.11 eV higher). Valleys with a barrier of under 15 meV between them count as one. Where two bands cross, the interpolation can make the crossing look like a valley.", "The sums count the calculated bands' states within 1.2 eV of the band edges, with BoltzTraP2's limit on the Fermi function's argument (fd._FD_XMAX) set to 60. For the second set, our script finds the mean squared velocity at each energy in bins of 0.005 meV, on up to eight randomly shifted k-meshes.", "BoltzTraP2 interpolated the bands from 433 k-points that symmetry leaves distinct, and misses further points near the edges by about 2 meV. The crystal's lattice planes lie up to 9.0 Å apart, so each k-point near a band edge was put on a line of 16 across the zone, at right angles to those planes. As a check, the sums were repeated with lines of half as many, and with a Fourier series that is smoother from one line to the next, each time with other random shifts. That changes the given tables of Seebeck coefficients and conductivities by 5% or less, with a coefficient's size taken as at least 86 μV/K and at most 500. Any that it changes by over 5%, or doesn't give, is null, as is an axis's coefficient wherever its conductivity is. So is any mass or power factor that rests on one, or itself changes by over 10%, or whose best doping isn't settled.", "The remaining notes are on the crystal's structure and ground state.", "The crystal lies 54 meV per atom above another structure of this formula, one from our own calculations in space group P4_2nm."]}, "run_times": {"this_property": ["r²SCAN+SOC single point with band energies, 6 runs (18 atoms, 48 k-points): from 6 s (bands at 8 k-points) to 33 s (bands at 64 k-points) on 16 vCPUs, summing to 93 s.", "Gaussian-process model of a hybrid's correction to the bands, 3 runs: 2 s each on 4 vCPUs (AMD EPYC), summing to 6 s.", "HSE06+SOC single point with band energies, 3 runs (18 atoms, 32 k-points, light settings): from 1.9 min (bands at 12 k-points) to 6.1 min (bands at 9 k-points) on 16 vCPUs, summing to 10 min.", "r²SCAN+SOC single point with band energies, 3 runs (18 atoms, 48 k-points, bands at 97 k-points): 57 to 76 s each on 16 vCPUs (Intel Xeon), summing to 3.3 min.", "BoltzTraP2, band interpolation and Boltzmann transport, 3 runs (18 atoms, 16 bands): from 35 s (253 irreducible k-points) to 38 s (433 irreducible k-points) on 4 vCPUs (AMD EPYC), summing to 1.8 min.", "BoltzTraP2, band interpolation and search for valleys (18 atoms, 16 bands, 148 irreducible k-points): 3 s on 4 vCPUs (AMD EPYC).", "Together these used 4.2 vCPU-hours."]}}